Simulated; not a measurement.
{"series": "Responses to fields and strains: Hf0.5Zr0.5O2 with 2n Gd on cation sites, n Ce on cation sites and n anion vacancies, in a cell of 32 formula units, stress-free", "what_changes": "the number n", "about": "These values are gathered from the members' own records, and the series may have further members that aren't given here. A pair of members is compared in the methods that have both. The methods disagree on it if two put it in opposite orders, each by more than any stated margin, and it's otherwise too close to tell if one is within that margin. Signs are counted likewise. A percentage is null where the mean size is within the margin. Agreement between methods doesn't show that they're right.", "quantities": [{"quantity": "the polar phase's mean static permittivity", "methods_and_checks": ["DFT, for one domain at 0 K, from structures that the learned potential PET-MAD proposed. Each functional has its own relaxations. Against measurements, the static permittivity of stress-free cells in r²SCAN+rVV10 had errors of −31 to +145% (8 values) in HfO2 and its alloys and −11 to +27% (6 values) in ZrO2 and its alloys."], "members": [{"member": "n = 0 (Hf16Zr16O64)", "r²SCAN+rVV10": 22.9, "r²SCAN": 23.6, "PBEsol": 24.2, "LDA": 22.7, "HSE06": 22.7}, {"member": "n = 1 (Zr15Hf14Gd2CeO63)", "r²SCAN+rVV10": 23.9, "r²SCAN": 24.6, "PBEsol": 25.3, "LDA": 24.1, "HSE06": 23.8}, {"member": "n = 2 (Hf13Zr13Gd4Ce2O62)", "note": "In every method the polar cell lies 42 to 43% of the way from the pure phase to the tetragonal phase, so its piezoelectric constants can be far from an undistorted one's. Of two searches for the stress-free polar phase, before any neutral vacancy was added, the less distorted cell was kept, which lay 42% of the way to another phase or variant. The other, at 43%, was 12 meV per formula unit lower in r²SCAN+rVV10. The polar phase's ions don't respond linearly to fields of ±1 MV/cm in r²SCAN+rVV10, so its linear values may hold only for much smaller ones.", "r²SCAN+rVV10": 38.1, "r²SCAN": 35.1, "HSE06": 32.4}], "agreement": {"margin": 0.3, "all methods": {"on_each_member's_sign": {"agree": 3, "disagree": 0}, "on_each_pair's_order": {"agree": 3, "disagree": 0}}, "r²SCAN against r²SCAN+rVV10": {"on_each_member's_sign": {"agree": 3, "disagree": 0}, "on_each_pair's_order": {"agree": 3, "disagree": 0}, "mean_difference": -0.533, "mean_absolute_difference_as_percent_of_the_mean_size": 5.2, "mean_absolute_difference_in_changes_between_members_as_percent_of_their_mean_size": 24.3}, "HSE06 against r²SCAN+rVV10": {"on_each_member's_sign": {"agree": 3, "disagree": 0}, "on_each_pair's_order": {"agree": 3, "disagree": 0}, "mean_difference": -2.0, "mean_absolute_difference_as_percent_of_the_mean_size": 7.1, "mean_absolute_difference_in_changes_between_members_as_percent_of_their_mean_size": 36.8}, "PBEsol against r²SCAN+rVV10": {"on_each_member's_sign": {"agree": 2, "disagree": 0}, "on_each_pair's_order": {"agree": 1, "disagree": 0}, "mean_difference": 1.35, "mean_absolute_difference_as_percent_of_the_mean_size": 5.8, "mean_absolute_difference_in_changes_between_members_as_percent_of_their_mean_size": 10.0}, "LDA against r²SCAN+rVV10": {"on_each_member's_sign": {"agree": 2, "disagree": 0}, "on_each_pair's_order": {"agree": 1, "disagree": 0}, "mean_difference": 0.0, "mean_absolute_difference_as_percent_of_the_mean_size": 0.9, "mean_absolute_difference_in_changes_between_members_as_percent_of_their_mean_size": 40.0}}}, {"quantity": "the polar phase's e33, in C/m²", "methods_and_checks": ["DFT, for one domain at 0 K, from structures that the learned potential PET-MAD proposed. Each functional has its own relaxations. Signs are for an axis along the polarisation, as counted from the fluorite structure. This quantity wasn't checked against measurements in HfO2 or ZrO2."], "members": [{"member": "n = 0 (Hf16Zr16O64)", "r²SCAN+rVV10": -1.52, "r²SCAN": -1.37, "PBEsol": -1.44, "LDA": -1.61, "HSE06": -1.35}, {"member": "n = 1 (Zr15Hf14Gd2CeO63)", "r²SCAN+rVV10": -1.43, "r²SCAN": -1.27, "PBEsol": -1.31, "LDA": -1.5, "HSE06": -1.19}, {"member": "n = 2 (Hf13Zr13Gd4Ce2O62)", "note": "In every method the polar cell lies 42 to 43% of the way from the pure phase to the tetragonal phase, so its piezoelectric constants can be far from an undistorted one's. Of two searches for the stress-free polar phase, before any neutral vacancy was added, the less distorted cell was kept, which lay 42% of the way to another phase or variant. The other, at 43%, was 12 meV per formula unit lower in r²SCAN+rVV10. The polar phase's ions don't respond linearly to fields of ±1 MV/cm in r²SCAN+rVV10, so its linear values may hold only for much smaller ones.", "r²SCAN": -0.76, "HSE06": -0.41}]}, {"quantity": "the polar phase's d33 with its plane clamped, in pm/V", "methods_and_checks": ["DFT, for one domain at 0 K, from structures that the learned potential PET-MAD proposed. Each functional has its own relaxations. Signs are for an axis along the polarisation, as counted from the fluorite structure. This quantity wasn't checked against measurements in HfO2 or ZrO2."], "members": [{"member": "n = 0 (Hf16Zr16O64)", "r²SCAN+rVV10": -3.88, "r²SCAN": -3.48, "PBEsol": -3.82, "LDA": -4.16, "HSE06": -3.32}, {"member": "n = 1 (Zr15Hf14Gd2CeO63)", "r²SCAN+rVV10": -3.9, "r²SCAN": -3.44, "PBEsol": -3.68, "LDA": -4.03, "HSE06": -3.11}, {"member": "n = 2 (Hf13Zr13Gd4Ce2O62)", "note": "In every method the polar cell lies 42 to 43% of the way from the pure phase to the tetragonal phase, so its piezoelectric constants can be far from an undistorted one's. Of two searches for the stress-free polar phase, before any neutral vacancy was added, the less distorted cell was kept, which lay 42% of the way to another phase or variant. The other, at 43%, was 12 meV per formula unit lower in r²SCAN+rVV10. The polar phase's ions don't respond linearly to fields of ±1 MV/cm in r²SCAN+rVV10, so its linear values may hold only for much smaller ones.", "r²SCAN": -1.75, "HSE06": -0.78}]}, {"quantity": "the tetragonal phase's mean static permittivity", "methods_and_checks": ["DFT, for one domain at 0 K, from structures that the learned potential PET-MAD proposed. Each functional has its own relaxations. Against measurements, the static permittivity of stress-free cells in r²SCAN+rVV10 had errors of −31 to +145% (8 values) in HfO2 and its alloys and −11 to +27% (6 values) in ZrO2 and its alloys."], "members": [{"member": "n = 0 (Hf16Zr16O64)", "r²SCAN+rVV10": 60.2, "r²SCAN": 77.3, "PBEsol": 63.4, "LDA": 46.2, "HSE06": 62.9}, {"member": "n = 1 (Zr15Hf14Gd2CeO63)", "note": "In r²SCAN the tetragonal cell has distorted with the cell's own period, and only 71% of the Hf and Zr that could have eight bonds keep them. That can halve its permittivity. The other methods are in a less distorted form.", "r²SCAN+rVV10": 44.4, "r²SCAN": 45.9, "PBEsol": 47.8, "LDA": 40.5, "HSE06": 47.6}, {"member": "n = 2 (Hf13Zr13Gd4Ce2O62)", "note": "In r²SCAN+rVV10 it's nearer to the cubic phase than to the tetragonal one. In every method the tetragonal cell has distorted with the cell's own period, and only 46 to 51% of the Hf and Zr that could have eight bonds keep them. That can halve its permittivity.", "r²SCAN+rVV10": 27.7, "r²SCAN": 29.4, "PBEsol": 29.6, "LDA": 27.1, "HSE06": 28.1}], "agreement": {"margin": 0.5, "all methods": {"on_each_member's_sign": {"agree": 3, "disagree": 0}, "on_each_pair's_order": {"agree": 3, "disagree": 0}}, "r²SCAN against r²SCAN+rVV10": {"on_each_member's_sign": {"agree": 3, "disagree": 0}, "on_each_pair's_order": {"agree": 3, "disagree": 0}, "mean_difference": 6.77, "mean_absolute_difference_as_percent_of_the_mean_size": 15.3, "mean_absolute_difference_in_changes_between_members_as_percent_of_their_mean_size": 48.0}, "PBEsol against r²SCAN+rVV10": {"on_each_member's_sign": {"agree": 3, "disagree": 0}, "on_each_pair's_order": {"agree": 3, "disagree": 0}, "mean_difference": 2.83, "mean_absolute_difference_as_percent_of_the_mean_size": 6.4, "mean_absolute_difference_in_changes_between_members_as_percent_of_their_mean_size": 4.6}, "LDA against r²SCAN+rVV10": {"on_each_member's_sign": {"agree": 3, "disagree": 0}, "on_each_pair's_order": {"agree": 3, "disagree": 0}, "mean_difference": -6.17, "mean_absolute_difference_as_percent_of_the_mean_size": 14.0, "mean_absolute_difference_in_changes_between_members_as_percent_of_their_mean_size": 41.2}, "HSE06 against r²SCAN+rVV10": {"on_each_member's_sign": {"agree": 3, "disagree": 0}, "on_each_pair's_order": {"agree": 3, "disagree": 0}, "mean_difference": 2.1, "mean_absolute_difference_as_percent_of_the_mean_size": 4.8, "mean_absolute_difference_in_changes_between_members_as_percent_of_their_mean_size": 8.6}}}, {"quantity": "the monoclinic phase's mean static permittivity", "methods_and_checks": ["DFT, for one domain at 0 K, from structures that the learned potential PET-MAD proposed. Each functional has its own relaxations. Against measurements, the static permittivity of stress-free cells in r²SCAN+rVV10 had errors of −31 to +145% (8 values) in HfO2 and its alloys and −11 to +27% (6 values) in ZrO2 and its alloys."], "members": [{"member": "n = 0 (Hf16Zr16O64)", "r²SCAN+rVV10": 18.5, "r²SCAN": 18.8, "PBEsol": 19.4, "LDA": 18.5, "HSE06": 18.1}, {"member": "n = 1 (Zr15Hf14Gd2CeO63)", "r²SCAN+rVV10": 18.8, "r²SCAN": 19.3, "PBEsol": 19.7, "LDA": 18.7, "HSE06": 18.5}, {"member": "n = 2 (Hf13Zr13Gd4Ce2O62)", "r²SCAN+rVV10": 19.4, "r²SCAN": 19.9, "PBEsol": 20.3, "LDA": 19.2, "HSE06": 19.2}], "agreement": {"margin": 0.2, "all methods": {"on_each_member's_sign": {"agree": 3, "disagree": 0}, "on_each_pair's_order": {"agree": 2, "disagree": 0, "too_close_to_tell": 1}}, "r²SCAN against r²SCAN+rVV10": {"on_each_member's_sign": {"agree": 3, "disagree": 0}, "on_each_pair's_order": {"agree": 3, "disagree": 0}, "mean_difference": 0.433, "mean_absolute_difference_as_percent_of_the_mean_size": 2.3, "mean_absolute_difference_in_changes_between_members_as_percent_of_their_mean_size": 22.2}, "PBEsol against r²SCAN+rVV10": {"on_each_member's_sign": {"agree": 3, "disagree": 0}, "on_each_pair's_order": {"agree": 3, "disagree": 0}, "mean_difference": 0.9, "mean_absolute_difference_as_percent_of_the_mean_size": 4.8, "mean_absolute_difference_in_changes_between_members_as_percent_of_their_mean_size": 0.0}, "LDA against r²SCAN+rVV10": {"on_each_member's_sign": {"agree": 3, "disagree": 0}, "on_each_pair's_order": {"agree": 2, "disagree": 0, "too_close_to_tell": 1}, "mean_difference": -0.1, "mean_absolute_difference_as_percent_of_the_mean_size": 0.5, "mean_absolute_difference_in_changes_between_members_as_percent_of_their_mean_size": 22.2}, "HSE06 against r²SCAN+rVV10": {"on_each_member's_sign": {"agree": 3, "disagree": 0}, "on_each_pair's_order": {"agree": 3, "disagree": 0}, "mean_difference": -0.3, "mean_absolute_difference_as_percent_of_the_mean_size": 1.6, "mean_absolute_difference_in_changes_between_members_as_percent_of_their_mean_size": 22.2}}}]}